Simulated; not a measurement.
{"formula": "AuScTe2", "space_group": "Amm2", "property": "electric field gradients and quadrupole couplings", "method": {"name": "r²SCAN+rVV10", "program": "dft", "known_error": "These runs use's own PAW data, which differ from the ground state's."}, "notes": ["The gradients are for atoms at rest. Vzz is the tensor's principal value of largest size. A coupling is the size of eQVzz/h, for the isotope's tabulated quadrupole moment Q (Stone, IAEA, INDC(NDS)-0833, 2021). A site's number counts its element's sites in the structure's order.", "Spin–orbit coupling is left out, which can move the gradients at and beside Au and Te. In our tests it moved some heavy elements' by next to nothing, and Bi's in Bi₂Se₃ by over half."], "caution": "Some of these results are doubtful; see the notes after them.", "values": {"sites": {"Au": {"Vzz_1e21_V_per_m2": 3.02, "asymmetry": 0.84, "Vzz_axis": "along b", "isotope": "197Au", "quadrupole_coupling_size_MHz": 40.0, "highest_NQR_line_MHz": 22.2}, "Sc": {"Vzz_1e21_V_per_m2": 1.42, "asymmetry": 0.28, "isotope": "45Sc", "quadrupole_coupling_size_MHz": 7.58, "highest_NQR_line_MHz": 1.61}, "Te1": {"Vzz_1e21_V_per_m2": 3.87, "asymmetry": 0.31}, "Te2": {"Vzz_1e21_V_per_m2": -46.7, "asymmetry": 0.22}}}, "structure": {"cell": {"a": 3.979, "b": 3.917, "c": 12.857}, "sites": [["Au", "2a", 0, 0, 0], ["Sc", "2b", 0.5, 0, 0.1814], ["Te", "2a", 0, 0, 0.77], ["Te", "2b", 0.5, 0, 0.5055]], "relaxed_in": "r²SCAN+rVV10", "starting_structure": "a calculated one from the Alexandria database"}, "ground_state": {"method": "r²SCAN+rVV10", "program": "dft", "energy_above_hull_meV_per_atom": 82, "magnetic_order": "none"}, "notes_on_the_results": {"notes": ["At Au, a coarser mesh of k-points changes the gradient by 13%.", "By Löwdin's projections in the DFT code, Au's d orbitals hold 9.66 electrons, and dxy + dx²−y² − (dxz + dyz)/2 − dz² is +0.03, with z along the axis of Vzz. These counts move charge from anions to cations, so they compare only between sites with like neighbours, and to about 0.03 electron. A positive imbalance makes Vzz more positive, but uneven p orbitals, which aren't counted, often outweigh it.", "The gradient at Au is less sure than the known error says. Those of linear gold(I) were 11 to 38% too small, and those of square-planar gold(III) up to 1.9 mm/s off, most of all where the measured one is near zero.", "At Sc, Te1 and Te2, a coarser mesh of k-points may change the gradient by up to a quarter, or by 0.04 × 10²¹ V/m² where it is small.", "Where the asymmetry is near 1, Vzz's sign and axis say little."]}, "run_times": {"this_property": ["r²SCAN+rVV10 single point with electric field gradients (4 atoms, 10,164 k-points): 5.0 min on 4 vCPUs (Intel Xeon).", "r²SCAN+rVV10 single point with electric field gradients on a coarser k-mesh as a check (4 atoms, 4,200 k-points): 2.2 min on 4 vCPUs (Intel Xeon).", "r²SCAN+rVV10 single point (4 atoms, 2,160 k-points): 19 s on 16 vCPUs (AMD EPYC).", "Together these used 34 vCPU-minutes."]}}